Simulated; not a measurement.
{"formula": "CrFe3Rh6", "space_group": "P2_1/m", "property": "orbital make-up of the electronic states", "method": {"name": "r²SCAN, with Löwdin's projections of the states", "program": "our DFT code", "known_error": "In our tests on 61 crystals, our DFT code and VASP agreed within 0.05 eV on a centre and 1 point on a share nine times in ten, but another choice of orbitals often changes a share by 10 to 60% of itself, and typically moves a centre by 0.1 eV, or by 0.3 for an early metal's d and 0.7 for a metal's p."}, "notes": ["Our DFT code projects the states on free atoms' orbitals, made orthogonal by Löwdin's method, and our own script averages over energy, so counts and shares are approximate.", "A shell's centre is the mean energy of the middle 80% of its filled states, over all its element's atoms, and its marks are the means around their 10% and 90% points. Its count includes its share of the bonds, so a formally empty shell has one too.", "Energies are from the Fermi level, and states are counted down to −12 eV, or −17 for Cr 3d. A shell may have gaps between its marks, so its centre is a mean and needn't be a level. Weight in a distant band can pull a mark far out, and the centre too.", "Densities of states are of both spins, and are converged to about 5%, except beside narrow peaks and in dips. Those at the Fermi level are averaged over about 0.1 eV, so beside a steep edge they take in its tail.", "The rest of the states lies in shells that aren't named, such as most elements' outer s, or in no orbital, as between the atoms. Most metals' empty p shells aren't projected on, so their neighbours' counts and shares take in part of that weight.", "The remaining notes are on the crystal's structure and ground state.", "r²SCAN puts the magnetic metals Cr, Fe and Co too low in energy beside many of their compounds, so one that has been made can seem unstable, most of all where that element is among its competing phases.", "r²SCAN can give a metal moments that are too large, or that the real one lacks, and can choose the wrong order."], "structure": {"cell": {"a": 7.128, "b": 4.332, "c": 9.352, "beta": 111.25}, "sites": [["Cr", "2e", 0.1135, 0.25, 0.0743], ["Fe", "2e", 0.3203, 0.25, 0.872], ["Fe", "2e", 0.6988, 0.25, 0.4734], ["Fe", "2e", 0.9104, 0.25, 0.2799], ["Rh", "2e", 0.1134, 0.25, 0.5746], ["Rh", "2e", 0.296, 0.25, 0.3668], ["Rh", "2e", 0.5063, 0.25, 0.1704], ["Rh", "2e", 0.5101, 0.25, 0.6702], ["Rh", "2e", 0.7207, 0.25, 0.9816], ["Rh", "2e", 0.9242, 0.25, 0.7801]], "relaxed_in": "r²SCAN", "starting_structure": "a calculated one from the Alexandria database"}, "values": {"filled_shells": {"Cr 3d": {"electrons_per_atom": 4.9, "centre_eV": -2.36, "lower_mark_eV": -4.7, "upper_mark_eV": -0.5}, "Fe 3d": {"electrons_per_atom": 6.4, "centre_eV": -3.47, "lower_mark_eV": -5.3, "upper_mark_eV": -0.9}, "Rh 4d": {"electrons_per_atom": 8.3, "centre_eV": -2.83, "lower_mark_eV": -5.1, "upper_mark_eV": -0.7}}, "states_at_the_fermi_level_per_eV_per_atom": 0.75, "mean_states_per_eV_per_atom_in_ranges_from_the_fermi_level": {"−1.5 to 0 eV": 1.23, "−0.3 to 0 eV": 0.9, "0 to 0.3 eV": 0.7, "0 to 1.5 eV": 0.88}, "shares_at_the_fermi_level_percent": {"Rh 4d": 58, "Fe 3d": 22, "Cr 3d": 8, "the rest": 12}, "states_at_the_fermi_level_per_eV_per_atom_of_its_element": {"Cr 3d": 0.6, "Fe 3d": 0.54, "Rh 4d": 0.73}}, "ground_state": {"method": "r²SCAN", "program": "our DFT code", "energy_above_hull_meV_per_atom": 93, "magnetic_order": "ferrimagnetic"}, "notes_on_the_results": {"notes": ["Within 1.5 eV of the Fermi level the density of states, per eV and atom and averaged over about 0.1 eV, is highest (1.49) at −0.50 eV. Within 1.5 eV of the Fermi level it is lowest (0.66) at +0.50 eV."]}, "run_times": {"this_property": ["Our DFT code, r²SCAN single point with density of states (20 atoms, 192 k-points, 1,200-point k-mesh for the density of states, spin-polarised): 12 min on 16 vCPUs (Intel Xeon)."]}}